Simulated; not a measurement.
{"formula": "BaRuTaO6", "space_group": "P312", "property": "magnetic ground state among collinear orders", "method": {"name": "r²SCAN", "program": "dft", "known_error": "On insulators without a U in our tests, it told rightly whether a magnet has a net moment or is an antiferromagnet in 124 of 135, missed measured ordered moments by 0.4 μB on average, and gave an order to 9 of 22 that really have none. Its competing phases and elements may have used any of our builds. Put on one zero, their energies agreed within 0.13 meV per atom in nine of ten, but about one magnetic run in fifty ended in another state."}, "notes": ["The moments are spins alone, and a site's is that within a sphere whose radius is about 0.4 of its atom's shortest bond. That holds only a third to three quarters of a 4d or 5d ion's spin.", "The values with spin–orbit coupling rest on a further run, with no atom moved and the spins started along c. All the others leave it out.", "The magnetic orders were compared without spin–orbit coupling, which is strong on Ru, and can change which is lowest."], "caution": "Some of these results are doubtful; see the notes after them.", "values": {"magnetic_order": "antiferromagnetic", "kind_of_order_is_decided_in_this_method": true, "net_moment_μB_per_formula_unit": 0.0, "site_moments_μB": {"Ru": [1.62, -1.62], "O": [0.11, -0.11]}, "with_spin_orbit": {"sizes_of_spin_moments_μB": {"Ru": 1.61}}, "without_it_on_the_same_k_points": {"sizes_of_spin_moments_μB": {"Ru": 1.62}}, "list_of_orders": [{"order": "the ground state's order (spins opposed in 2/3 of the Ru–Ru pairs at 5.27 Å and none at 5.74 Å)", "energy_meV_per_magnetic_atom": -11.1}, {"order": "spins opposed in 2/3 of the Ru–Ru pairs at 5.27 Å and all at 5.74 Å", "energy_meV_per_magnetic_atom": -10.9}, {"order": "spins opposed in none of the Ru–Ru pairs at 5.27 Å and all at 5.74 Å", "energy_meV_per_magnetic_atom": -2.7}, {"order": "parallel spins", "energy_meV_per_magnetic_atom": 0}]}, "structure": {"cell": {"a": 5.272, "c": 5.744}, "sites": [["Ba", "1a", 0, 0, 0], ["Ru", "1d", "1/3", "2/3", 0.5], ["Ta", "1f", "2/3", "1/3", 0.5], ["O", "6l", 0.0045, 0.3883, 0.3082]], "relaxed_in": "r²SCAN", "starting_structure": "a calculated one from the Alexandria database"}, "ground_state": {"method": "r²SCAN", "program": "dft", "energy_above_hull_meV_per_atom": 47}, "notes_on_the_results": {"notes": ["By their coarse meshes of k-points, the list's energies can be several meV off.", "Spins are opposed in 2/3 of the Ru–Ru pairs at 5.27 Å and in none at 5.74 Å. The spins form alternating (100) layers, 4.6 Å apart.", "This is the lowest state found from five collinear starts. The list's distances and energies, per Ru, are from rougher runs with fewer k-points, on the structure relaxed from parallel spins. With the full k-points, and relaxed only where that promised a gain, this state lies 11.2 meV per Ru below parallel spins. Relaxing this order promised next to no gain, so its structure is the one to which the parallel start relaxed. The list leaves out the state without moments, which lies at +1137.", "By our own fit to the orders' energies, the Ru–Ru pairs at 5.27 Å favour opposed spins, yet this order has 1/3 of them parallel. So a non-collinear order, which this search leaves out, is likely to be lower.", "Without a U, the gap in r²SCAN of a compound with moments on an open d shell can be several times too narrow."]}}